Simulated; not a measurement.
{"formula": "NiTiTaO6", "space_group": "P4_2nm", "property": "magnetic ground state among collinear orders", "method": {"name": "r²SCAN+U (U = 2.4 eV on Ni and 1.4 eV on Ti)", "program": "dft", "known_error": "On oxides and halides with a U in our tests, it told rightly whether a magnet has a net moment or is an antiferromagnet in 158 of 184, missed measured ordered moments by 0.3 μB on average, and gave an order to 10 of 11 that really have none. Its competing phases and elements may have used one too. Put on one zero, their energies agreed within 0.13 meV per atom in nine of ten, but about one magnetic run in fifty ended in another state."}, "notes": ["The moments are spins alone, and a site's is that within a sphere whose radius is about 0.4 of its atom's shortest bond.", "A label such as O1 counts that element's sites, in the structure's order.", "The values with spin–orbit coupling rest on a further run, with no atom moved and the spins started along c. All the others leave it out.", "In our tests on oxides, the gap in r²SCAN with a U missed measured ones by 0.5 eV on average, and was about as often too wide as too narrow."], "caution": "Some of these results are doubtful; see the notes after them.", "values": {"magnetic_order": "antiferromagnetic", "kind_of_order_is_decided_in_this_method": true, "net_moment_μB_per_formula_unit": 0.0, "site_moments_μB": {"Ni": [1.05, -1.05], "O1": [0.04, -0.04], "O2": [0.05, -0.05], "O3": [0.05, -0.05]}, "with_spin_orbit": {"sizes_of_spin_moments_μB": {"Ni": 1.05}}, "without_it_on_the_same_k_points": {"sizes_of_spin_moments_μB": {"Ni": 1.05}}, "list_of_orders": [{"order": "the ground state's order (spins opposed in half of the Ni–Ni pairs at 4.65 Å and half at 5.51 Å)", "energy_meV_per_magnetic_atom": -3.0}, {"order": "parallel spins", "energy_meV_per_magnetic_atom": 0}, {"order": "spins opposed in all of the Ni–Ni pairs at 4.65 Å and half at 5.51 Å", "energy_meV_per_magnetic_atom": 6.1}, {"order": "spins opposed in none of the Ni–Ni pairs at 4.65 Å and half at 5.51 Å", "energy_meV_per_magnetic_atom": 6.3}]}, "structure": {"cell": {"a": 4.649, "c": 8.836}, "sites": [["Ni", "2a", 0, 0, 0], ["Ti", "2a", 0, 0, 0.3337], ["Ta", "2a", 0, 0, 0.665], ["O", "4c", 0.1916, 0.1916, 0.4976], ["O", "4c", 0.1923, 0.1923, 0.1641], ["O", "4c", 0.195, 0.195, 0.8359]], "relaxed_in": "r²SCAN+U (U = 2.4 eV on Ni and 1.4 eV on Ti)", "starting_structure": "a calculated one from the Alexandria database"}, "ground_state": {"method": "r²SCAN+U", "program": "dft", "energy_above_hull_meV_per_atom": 75}, "notes_on_the_results": {"notes": ["By their coarse meshes of k-points, the list's energies can be several meV off.", "Spins are opposed in half of the Ni–Ni pairs at 4.65 Å and in half at 5.51 Å. The spins form (100) layers 2.3 Å apart, two up and two down.", "This is the lowest state found from eight collinear starts. The list's distances and energies, per Ni, are from rougher runs with fewer k-points, on the structure relaxed from parallel spins. With the two compared states relaxed and with the full k-points, this state lies 3.8 meV per Ni below parallel spins. The list leaves out further states, from +13.9 up.", "The electrons with a U may settle in several states, and this is the lowest that a search found in this cell."]}}